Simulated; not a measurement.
{"material": "amorphous SiO₂/largely crystalline HfO₂ with an oxide layer of Lu", "family": "dipole layers between amorphous silica and largely crystalline hafnia", "design": {"dopant": "Lu", "codopant": null, "share": 50}, "added_cations_1e14_per_cm2": {"Lu": 7.26}, "method": "Learned potentials made this structure. NEP89 quenched the two films, and PET-MAD relaxed them, and then, with every mass set to 25 u, melted the middle of the stack at 5000 K, held it at 3200 K for 4.5 ps, cooled it to 1400 K in 9 ps and then to 100 K, and relaxed it. r²SCAN at 500 eV (PAW, Γ point, dipole correction) then relaxed it for up to 12 steps, towards 0.12 eV/Å. Atoms tagged 0 stayed where the potentials put them, and those tagged 2 moved as one body. The undoped stacks' and crystalline oxides' values were calculated beforehand in the DFT code, with the same PAW files. A threshold shift is the vacuum step of a blank, which is the same stack with a layer of HfO₂, less this stack's.", "check_against_measurements": "This method missed its check: for six elements, differences between mean shifts were 0.32 V off, where 0.25 was allowed and predicting no change gives 0.44. That supports a large change's direction, and not its size. The other quantities are unchecked. No measured shift was compared for Lu.", "limits": "There is no silicon channel, gate metal or fixed charge, and the layer was put at the interface by hand. The potentials have no explicit long-range electrostatics. PET-MAD's energies favour large dipoles more than r²SCAN's do, so it probably exaggerates differences between layers. The slab's free faces can set its gap. The melt's height is fixed by an assumed volume for each oxide, which the added thickness mostly repeats.", "note": "This is one small glass. Its step scatters from glass to glass by 0.6 to 1.2 V, depending on the layer, so only the mean of many is a prediction. A state's shares are as the DFT code divides it among the atoms, and another division would give other shares.", "zero_of_the_shifts": "The blank only adds HfO₂ to HfO₂, which should shift nothing, yet its vacuum step lies 0.26 ± 0.05 V from that of the stack with no layer, for an unknown cause. So the zero of these shifts is unsure by about that much, and those from the blank were mostly more negative than the measured ones. This layer's mean shift is negative from the blank and positive from the stack with no layer, so the calculation doesn't show which way it moves a threshold.", "threshold_shift_of_all_cells_V": {"mean": -0.252, "standard_error": 0.076, "cells": 128, "mean_from_the_stack_with_no_layer": 0.013}, "r2SCAN": {"vacuum_step_hafnia_less_silica_eV": 0.883, "slab_gap_eV": 2.9, "highest_filled_state_shares": {"Si": 0.0, "O": 0.96, "Hf": 0.04, "Lu": 0.0}, "lowest_empty_state_shares": {"Si": 0.14, "O": 0.64, "Hf": 0.08, "Lu": 0.13}, "threshold_shift_V": -2.678, "largest_force_left_eV_per_angstrom": 0.092, "dopants": {"Lu": {"effective_coordination_number": 4.98, "oxygen_bond_angstrom": 2.201, "share_of_its_oxygens_on_Si": 0.45, "share_of_its_oxygens_on_Hf": 0.58}}, "Si_O_Si_bridges": 43, "oxygens_on_one_Si": 10, "O_O_bonds": 0}, "structure_from_the_learned_potentials": {"cell_angstrom": [10.5, 10.5, 29.0], "elements": "Si O O Si O O Si O O O O O O O O O O O Si Si O Si O O O O Si Si O O Si O O Si Si O Si O Si Si O O O O Si Si O O O O O O O Si Si O O O Si Si Si O O Si O O O Si O O O Si O O O O Hf O O O O Hf O O O O Hf O O O O O O Hf O Hf O O Hf O O O O Hf Hf Hf Hf Hf O Hf Hf Hf Hf O Hf Hf Hf O Hf O O O O Hf O Hf O O O O O O O O O O Hf O O Hf O Hf O O Lu O Lu O O O O O Lu Lu O Lu O O O O Lu Lu Lu O", "tags": "00100110100011011001000010011011101100100111100001101101110010010111010111121121111211222212122221221222112121112122112211122111221212221122211211111111111111111111", "positions_angstrom": [[9.808, 4.388, 6.023], [6.827, 3.411, 7.817], [9.988, 7.277, 12.083], [0.954, 9.727, 6.47], [6.502, 7.398, 5.474], [5.01, 6.603, 9.771], [2.937, 4.46, 9.126], [2.878, 5.903, 8.379], [8.594, 7.76, 9.782], [0.759, 0.532, 5.484], [5.803, 4.938, 6.026], [9.678, 7.114, 7.478], [7.139, 6.658, 11.402], [3.57, 1.552, 11.58], [9.866, 4.404, 7.638], [3.296, 8.326, 9.519], [9.367, 1.978, 12.64], [4.779, 7.23, 7.311], [6.358, 0.833, 6.458], [10.166, 10.279, 10.653], [8.28, 4.0, 5.628], [10.03, 7.358, 5.915], [0.396, 3.266, 5.53], [7.738, 0.859, 7.357], [6.341, 4.47, 10.181], [0.888, 8.255, 5.789], [6.811, 3.658, 6.22], [10.078, 7.364, 10.493], [2.621, 9.653, 11.52], [4.859, 0.7, 7.174], [10.478, 4.44, 9.153], [2.633, 7.02, 11.908], [5.59, 2.483, 12.758], [3.263, 0.778, 7.609], [5.819, 3.387, 9.111], [3.07, 4.662, 10.714], [3.914, 7.117, 8.654], [10.159, 9.804, 7.492], [5.266, 1.535, 11.477], [6.037, 6.415, 6.669], [4.265, 3.652, 8.636], [2.818, 4.632, 13.324], [5.743, 2.036, 9.985], [1.475, 3.81, 8.948], [5.895, 5.831, 10.894], [0.844, 1.93, 6.335], [7.196, 6.24, 7.828], [6.655, 10.052, 5.477], [10.175, 5.834, 5.348], [0.906, 0.83, 10.838], [0.066, 5.995, 9.761], [2.39, 1.992, 6.898], [0.31, 8.828, 10.238], [2.536, 0.601, 10.752], [7.415, 8.677, 5.871], [9.1, 10.068, 11.931], [9.676, 3.575, 10.297], [3.059, 0.764, 9.225], [9.21, 0.554, 8.004], [8.287, 7.394, 8.246], [9.587, 3.519, 11.956], [6.299, 2.237, 5.614], [8.869, 8.301, 5.227], [3.424, 8.309, 11.169], [10.222, 1.77, 7.535], [8.212, 4.247, 12.504], [5.98, 0.13, 11.62], [9.368, 0.459, 13.38], [7.6, 8.695, 7.514], [9.092, 0.369, 9.591], [2.43, 9.941, 7.138], [3.295, 5.466, 12.07], [4.42, 5.313, 17.68], [10.054, 6.715, 14.627], [2.842, 0.674, 17.757], [6.275, 9.016, 23.762], [5.047, 8.067, 14.024], [8.293, 8.714, 16.537], [2.777, 9.018, 23.764], [3.196, 1.397, 15.284], [9.774, 0.118, 19.991], [8.045, 4.823, 19.159], [4.876, 6.608, 15.387], [4.522, 6.613, 21.759], [5.381, 10.464, 17.424], [9.758, 5.369, 20.099], [4.52, 2.615, 23.336], [9.773, 6.577, 23.72], [1.024, 9.337, 21.95], [2.774, 3.763, 23.773], [8.833, 2.855, 19.299], [6.271, 1.322, 23.706], [2.018, 6.645, 14.921], [2.774, 10.452, 22.23], [1.016, 1.367, 21.75], [6.276, 10.453, 22.233], [4.52, 1.362, 21.75], [7.996, 1.038, 17.513], [9.775, 10.457, 22.236], [9.775, 9.02, 23.768], [7.045, 8.161, 13.49], [4.525, 9.335, 21.944], [8.024, 1.366, 21.754], [4.525, 7.869, 23.34], [0.933, 4.977, 19.099], [3.776, 10.081, 16.125], [1.021, 2.615, 23.34], [6.192, 5.22, 16.454], [6.268, 3.764, 23.763], [9.064, 2.849, 17.031], [8.112, 1.053, 19.615], [7.215, 10.2, 16.206], [8.026, 7.869, 23.341], [9.773, 4.71, 17.599], [6.272, 5.203, 22.239], [2.772, 5.204, 22.246], [2.039, 2.273, 16.831], [2.349, 3.929, 15.787], [1.024, 7.871, 23.345], [9.772, 1.324, 23.711], [5.765, 3.655, 15.171], [4.51, 2.561, 18.998], [0.215, 1.65, 17.025], [9.774, 5.207, 22.247], [8.027, 6.615, 21.758], [4.456, 4.427, 19.483], [1.608, 3.095, 18.712], [2.828, 0.045, 20.144], [8.024, 4.089, 21.953], [8.028, 9.338, 21.948], [7.418, 6.249, 17.88], [2.774, 6.576, 23.716], [6.268, 4.909, 20.096], [2.77, 1.322, 23.701], [1.023, 4.09, 21.958], [6.277, 6.573, 23.711], [4.504, 0.64, 19.222], [1.394, 6.284, 17.739], [4.519, 4.086, 21.948], [8.022, 2.617, 23.34], [9.771, 3.766, 23.772], [3.03, 6.594, 16.61], [2.728, 5.151, 20.089], [1.02, 6.618, 21.762], [7.436, 2.9, 13.966], [0.105, 10.15, 13.977], [3.988, 3.07, 14.218], [3.216, 8.955, 14.354], [4.859, 8.296, 11.898], [7.619, 5.84, 15.227], [8.081, 0.656, 14.418], [6.324, 0.204, 20.025], [9.05, 6.752, 16.555], [7.058, 8.887, 11.551], [9.203, 3.387, 15.159], [0.84, 4.861, 14.535], [3.215, 8.442, 17.084], [7.201, 3.751, 17.496], [4.924, 5.622, 12.222], [5.555, 9.674, 15.09], [1.125, 1.087, 19.553], [1.092, 8.187, 13.766], [8.341, 6.36, 13.281], [0.323, 4.259, 12.603]]}, "structure_after_r2SCAN": {"cell_angstrom": [10.5, 10.5, 29.0], "elements": "Si O O Si O O Si O O O O O O O O O O O Si Si O Si O O O O Si Si O O Si O O Si Si O Si O Si Si O O O O Si Si O O O O O O O Si Si O O O Si Si Si O O Si O O O Si O O O Si O O O O Hf O O O O Hf O O O O Hf O O O O O O Hf O Hf O O Hf O O O O Hf Hf Hf Hf Hf O Hf Hf Hf Hf O Hf Hf Hf O Hf O O O O Hf O Hf O O O O O O O O O O Hf O O Hf O Hf O O Lu O Lu O O O O O Lu Lu O Lu O O O O Lu Lu Lu O", "tags": "00100110100011011001000010011011101100100111100001101101110010010111010111121121111211222212122221221222112121112122112211122111221212221122211211111111111111111111", "positions_angstrom": [[9.808, 4.388, 6.023], [6.827, 3.411, 7.817], [10.101, 7.347, 12.012], [0.954, 9.727, 6.47], [6.502, 7.398, 5.474], [5.021, 6.581, 9.75], [2.944, 4.462, 9.118], [2.878, 5.903, 8.379], [8.651, 7.777, 9.76], [0.759, 0.532, 5.484], [5.803, 4.938, 6.026], [9.678, 7.114, 7.478], [7.194, 6.652, 11.365], [3.665, 1.543, 11.559], [9.866, 4.404, 7.638], [3.342, 8.35, 9.504], [9.551, 2.03, 12.581], [4.779, 7.23, 7.311], [6.358, 0.833, 6.458], [10.247, 10.307, 10.621], [8.28, 4.0, 5.628], [10.03, 7.358, 5.915], [0.396, 3.266, 5.53], [7.738, 0.859, 7.357], [6.364, 4.467, 10.16], [0.888, 8.255, 5.789], [6.811, 3.658, 6.22], [10.17, 7.406, 10.43], [2.681, 9.656, 11.511], [4.859, 0.7, 7.174], [10.523, 4.466, 9.134], [2.71, 7.045, 11.877], [5.709, 2.504, 12.725], [3.263, 0.778, 7.609], [5.823, 3.382, 9.114], [3.043, 4.673, 10.698], [3.914, 7.117, 8.654], [10.159, 9.804, 7.492], [5.356, 1.533, 11.477], [6.037, 6.415, 6.669], [4.265, 3.652, 8.636], [2.861, 4.63, 13.279], [5.787, 2.02, 9.961], [1.497, 3.804, 8.885], [5.941, 5.835, 10.875], [0.844, 1.93, 6.335], [7.196, 6.24, 7.828], [6.655, 10.052, 5.477], [10.175, 5.834, 5.348], [0.986, 0.854, 10.801], [0.143, 6.031, 9.697], [2.39, 1.992, 6.898], [0.373, 8.872, 10.133], [2.612, 0.611, 10.753], [7.415, 8.677, 5.871], [9.223, 10.107, 11.914], [9.757, 3.615, 10.293], [3.111, 0.759, 9.216], [9.21, 0.554, 8.004], [8.287, 7.394, 8.246], [9.687, 3.588, 11.953], [6.299, 2.237, 5.614], [8.869, 8.301, 5.227], [3.514, 8.328, 11.154], [10.222, 1.77, 7.535], [8.285, 4.272, 12.465], [6.084, 0.134, 11.608], [9.544, 0.521, 13.333], [7.6, 8.695, 7.514], [9.126, 0.382, 9.589], [2.43, 9.941, 7.138], [3.331, 5.48, 12.042], [4.689, 5.4, 17.617], [10.279, 6.824, 14.579], [3.066, 0.724, 17.675], [6.531, 9.047, 23.648], [5.216, 8.15, 13.986], [8.472, 8.784, 16.485], [3.032, 9.05, 23.65], [3.446, 1.509, 15.228], [10.017, 0.141, 19.873], [8.303, 4.86, 19.111], [5.121, 6.671, 15.306], [4.777, 6.644, 21.646], [5.613, 10.563, 17.344], [10.018, 5.416, 19.998], [4.776, 2.647, 23.222], [10.029, 6.608, 23.607], [1.279, 9.369, 21.837], [3.029, 3.795, 23.66], [9.111, 2.896, 19.202], [6.527, 1.354, 23.593], [2.263, 6.708, 14.86], [3.03, 10.484, 22.117], [1.271, 1.399, 21.637], [6.531, 10.485, 22.12], [4.775, 1.394, 21.637], [8.253, 1.111, 17.415], [10.03, 10.488, 22.123], [10.031, 9.052, 23.655], [7.212, 8.187, 13.422], [4.78, 9.367, 21.831], [8.28, 1.398, 21.641], [4.781, 7.901, 23.227], [1.193, 5.05, 19.028], [4.001, 10.174, 16.07], [1.277, 2.646, 23.227], [6.46, 5.304, 16.428], [6.524, 3.795, 23.65], [9.318, 2.917, 16.955], [8.371, 1.097, 19.524], [7.408, 10.276, 16.163], [8.282, 7.901, 23.228], [10.058, 4.767, 17.488], [6.527, 5.235, 22.126], [3.028, 5.236, 22.133], [2.308, 2.372, 16.806], [2.62, 4.057, 15.788], [1.28, 7.903, 23.232], [10.027, 1.356, 23.598], [5.999, 3.748, 15.128], [4.718, 2.631, 18.878], [0.484, 1.75, 16.862], [10.029, 5.238, 22.134], [8.282, 6.647, 21.645], [4.709, 4.487, 19.41], [1.826, 3.147, 18.666], [3.074, 0.082, 20.041], [8.28, 4.121, 21.84], [8.283, 9.37, 21.835], [7.688, 6.308, 17.842], [3.03, 6.608, 23.603], [6.523, 4.94, 20.001], [3.025, 1.353, 23.588], [1.278, 4.122, 21.845], [6.532, 6.605, 23.598], [4.751, 0.711, 19.168], [1.643, 6.361, 17.662], [4.775, 4.118, 21.835], [8.277, 2.649, 23.227], [10.027, 3.798, 23.659], [3.289, 6.648, 16.55], [2.984, 5.206, 19.988], [1.275, 6.649, 21.649], [7.588, 2.911, 13.942], [0.31, 10.239, 13.892], [4.183, 3.212, 14.23], [3.396, 9.056, 14.279], [4.962, 8.308, 11.838], [7.877, 5.949, 15.205], [8.256, 0.702, 14.353], [6.576, 0.265, 19.919], [9.313, 6.852, 16.548], [7.185, 8.9, 11.499], [9.363, 3.439, 15.069], [1.012, 4.932, 14.56], [3.491, 8.5, 16.992], [7.455, 3.82, 17.434], [4.957, 5.598, 12.18], [5.761, 9.742, 15.02], [1.364, 1.115, 19.46], [1.308, 8.26, 13.732], [8.524, 6.396, 13.253], [0.361, 4.422, 12.606]]}, "run_times": ["melt and quench of 2 cells with the learned potential PET-MAD, 64 runs (164 atoms): 2,737 to 4,659 s each on 4 vCPUs (AMD EPYC, Intel Xeon).", "r²SCAN relaxation, 128 runs (164 atoms): 130 to 1,307 s each on 16 vCPUs (AMD EPYC, Intel Xeon).", "HSE06 single point, 4 runs (164 atoms): 473 to 563 s each on 16 vCPUs (AMD EPYC)."]}